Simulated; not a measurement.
{"formula": "HgSb2I6", "space_group": "P-31m", "property": "orbital make-up of the electronic states", "method": {"name": "r²SCAN+rVV10, with Löwdin's projections of the states", "program": "our DFT code", "known_error": "In our tests on 61 crystals, our DFT code and VASP agreed within 0.05 eV on a centre and 1 point on a share nine times in ten, but another choice of orbitals often changes a share by 10 to 60% of itself, and typically moves a centre by 0.1 eV, or by 0.3 for an early metal's d and 0.7 for a metal's p."}, "notes": ["Our DFT code projects the states on free atoms' orbitals, made orthogonal by Löwdin's method, and our own script averages over energy, so counts and shares are approximate.", "A shell's centre is the mean energy of the middle 80% of its filled states, over all its element's atoms, and its marks are the means around their 10% and 90% points. Its count includes its share of the bonds, so a formally empty shell has one too.", "Energies are from the valence-band top, and states are counted down to −17 eV. A shell may have gaps between its marks, so its centre is a mean and needn't be a level. Weight in a distant band can pull a mark far out, and the centre too.", "The shares of the highest filled and the lowest empty state are means over any states that are degenerate with them. Those within 0.3 eV can differ, since a flatter band nearby can outweigh that state.", "These states are calculated without spin–orbit coupling, which would split Hg 5d, I 5p and Sb 5p.", "The remaining notes are on the crystal's structure and ground state.", "With spin–orbit coupling a gap in r²SCAN+rVV10 is usually too narrow, so it needn't be nearer the real one than the gap without."], "caution": "Some of these results are doubtful; see the notes after them.", "structure": {"cell": {"a": 7.478, "c": 8.438}, "sites": [["Hg", "1a", 0, 0, 0], ["Sb", "2d", "1/3", "2/3", 0.5], ["I", "6k", 0.3451, 0, 0.2875]], "relaxed_in": "r²SCAN+rVV10", "starting_structure": "a calculated one from the Alexandria database"}, "values": {"filled_shells": {"Hg 5d": {"electrons_per_atom": 10.0, "centre_eV": -5.56, "lower_mark_eV": -5.7, "upper_mark_eV": -5.4}, "Sb 5s": {"electrons_per_atom": 2.0, "centre_eV": -9.27, "lower_mark_eV": -13.1, "upper_mark_eV": -1.9}, "Sb 5p": {"electrons_per_atom": 2.4, "centre_eV": null, "lower_mark_eV": null, "upper_mark_eV": -3.4}, "I 5p": {"electrons_per_atom": 5.2, "centre_eV": -2.95, "lower_mark_eV": -5.0, "upper_mark_eV": -1.7}}, "shares_within_0.3_eV_of_the_valence_band_top_percent": {"I 5p": 46, "Sb 5s": 9, "Sb 5p": 5, "the rest": 40}, "shares_within_0.3_eV_of_the_conduction_band_bottom_percent": {"Sb 5p": 60, "I 5p": 32, "the rest": 9}, "shares_of_the_highest_filled_state_percent": {"I 5p": 48, "Sb 5s": 9, "the rest": 43}, "shares_of_the_lowest_empty_state_percent": {"Sb 5p": 62, "I 5p": 25, "the rest": 13}}, "ground_state": {"method": "r²SCAN+rVV10", "program": "our DFT code", "energy_above_hull_meV_per_atom": 94, "magnetic_order": "none"}, "notes_on_the_results": {"notes": ["Part of Sb 5p lies far down, among the s bands, which pull its lower mark down to −11.1 eV, and can pull its centre too, which comes out at −5.00 eV, so neither is given as a value.", "The rest of the states lies in shells that aren't named, such as most elements' outer s, or in no orbital, as between the atoms. At the valence-band top it is so large that the named shells are a poor description. Most metals' empty p shells aren't projected on, so their neighbours' counts and shares take in part of that weight.", "The remaining notes are on the crystal's structure and ground state.", "The crystal's relaxation began in space group C2/m with 9 atoms in the primitive cell, and ended within 0.03 Å of the higher symmetry of space group P-31m.", "The crystal's strongest bonds, judged by their lengths, formed layers before its relaxation, and now form a three-dimensional network.", "At its size, the gap in r²SCAN+rVV10 is typically 20 to 40% too narrow, by our tests, and can be under half the real one."]}, "run_times": {"this_property": ["Our DFT code, r²SCAN+rVV10 single point with density of states (9 atoms, 100 k-points, 567-point k-mesh for the density of states): 55 s on 16 vCPUs (Intel Xeon)."]}}